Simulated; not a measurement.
{"formula": "Ru5Rh7", "space_group": "Cmmm", "property": "orbital make-up of the electronic states", "method": {"name": "r²SCAN, with Löwdin's projections of the states", "program": "our DFT code", "known_error": "In our tests on 61 crystals, our DFT code and VASP agreed within 0.05 eV on a centre and 1 point on a share nine times in ten, but another choice of orbitals often changes a share by 10 to 60% of itself, and typically moves a centre by 0.1 eV, or by 0.3 for an early metal's d and 0.7 for a metal's p."}, "notes": ["Our DFT code projects the states on free atoms' orbitals, made orthogonal by Löwdin's method, and our own script averages over energy, so counts and shares are approximate.", "A shell's centre is the mean energy of the middle 80% of its filled states, over all its element's atoms, and its marks are the means around their 10% and 90% points. Its count includes its share of the bonds, so a formally empty shell has one too.", "Energies are from the Fermi level, and states are counted down to −12 eV. A shell may have gaps between its marks, so its centre is a mean and needn't be a level. Weight in a distant band can pull a mark far out, and the centre too.", "Densities of states are of both spins, and are converged to about 5%, except beside narrow peaks and in dips. Those at the Fermi level are averaged over about 0.1 eV, so beside a steep edge they take in its tail.", "The rest of the states lies in shells that aren't named, such as most elements' outer s, or in no orbital, as between the atoms. Most metals' empty p shells aren't projected on, so their neighbours' counts and shares take in part of that weight."], "structure": {"cell": {"a": 5.363, "b": 16.109, "c": 3.786}, "sites": [["Ru", "2a", 0, 0, 0], ["Ru", "4f", 0.25, 0.25, 0.5], ["Ru", "4i", 0, 0.1669, 0], ["Rh", "2b", 0.5, 0, 0], ["Rh", "4i", 0, 0.3298, 0], ["Rh", "8q", 0.2457, 0.0835, 0.5]], "relaxed_in": "r²SCAN", "starting_structure": "a calculated one from the Alexandria database"}, "values": {"filled_shells": {"Ru 4d": {"electrons_per_atom": 7.1, "centre_eV": -3.15, "lower_mark_eV": -5.7, "upper_mark_eV": -0.7}, "Rh 4d": {"electrons_per_atom": 8.1, "centre_eV": -3.21, "lower_mark_eV": -5.6, "upper_mark_eV": -0.8}}, "states_at_the_fermi_level_per_eV_per_atom": 0.91, "mean_states_per_eV_per_atom_in_ranges_from_the_fermi_level": {"−1.5 to 0 eV": 1.19, "−0.3 to 0 eV": 0.99, "0 to 0.3 eV": 0.96, "0 to 1.5 eV": 1.21}, "shares_at_the_fermi_level_percent": {"Rh 4d": 50, "Ru 4d": 44, "the rest": 6}, "states_at_the_fermi_level_per_eV_per_atom_of_its_element": {"Ru 4d": 0.96, "Rh 4d": 0.77}}, "ground_state": {"method": "r²SCAN", "program": "our DFT code", "energy_above_hull_meV_per_atom": 37, "magnetic_order": "none"}, "notes_on_the_results": {"notes": ["Within 1.5 eV of the Fermi level the density of states, per eV and atom and averaged over about 0.1 eV, is highest (1.43) at +0.85 eV. Within 1.5 eV of the Fermi level it is lowest (0.72) at the upper end of that range."]}, "run_times": {"this_property": ["Our DFT code, r²SCAN single point with density of states (12 atoms, 441 k-points, 2,873-point k-mesh for the density of states): 72 s on 16 vCPUs (Intel Xeon)."]}}